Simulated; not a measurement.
{"formula": "BiSb3O9", "space_group": "P2_1/m", "property": "Bader charges", "method": {"name": "r²SCAN, with Bader's analysis of the density", "program": "our DFT code", "known_error": "In our tests on over 100 crystals, our DFT code's and VASP's mean charges of an element differed by 0.01 e in the median, and by about 0.3 e at most, in perchlorates, where our DFT code's match a calculation with all the electrons."}, "notes": ["Sites are numbered by element in the order of the structure's list, and are given only where an element's atoms differ by 0.05 e or more.", "A Bader charge is not an oxidation state: in a salt it's usually smaller, and in an alloy it also counts how the atoms share the space.", "Our own script averages the atoms' charges, and gives any maximum of the density on a bond between two like atoms of a non-metal or metalloid to those atoms.", "The values leave out spin–orbit coupling."], "structure": {"cell": {"a": 5.456, "b": 7.516, "c": 8.077, "beta": 93.85}, "sites": [["Bi", "2e", 0.0461, 0.25, 0.4316], ["Sb", "2a", 0, 0, 0], ["Sb", "4f", 0.4704, 0.0052, 0.6993], ["O", "2e", 0.1052, 0.25, 0.9909], ["O", "2e", 0.3519, 0.25, 0.6628], ["O", "2e", 0.4204, 0.25, 0.3072], ["O", "4f", 0.1514, 0.5555, 0.7826], ["O", "4f", 0.272, 0.5352, 0.4717], ["O", "4f", 0.3161, 0.5615, 0.1155]], "relaxed_in": "r²SCAN", "starting_structure": "a calculated one from the Alexandria database"}, "values": {"mean_charges_e": {"Bi": 2.08, "Sb": 3.12, "O": -1.27}, "charges_of_unlike_sites_e": {"Sb1": 3.16, "Sb2": 3.1}, "mean_basin_volumes_Å3": {"Bi": 16.7, "Sb": 9.1, "O": 13.5}}, "ground_state": {"method": "r²SCAN", "program": "our DFT code", "energy_above_hull_meV_per_atom": 2, "magnetic_order": "none"}, "notes_on_the_results": {"notes": ["The remaining notes are on the crystal's structure and ground state.", "Without spin–orbit coupling, a wide gap in r²SCAN of an oxide of Bi is typically within about 10% of the measured edge of absorption."]}, "run_times": {"this_property": ["Our DFT code, r²SCAN single point with Bader charges (26 atoms, 126 k-points): 20 s on 16 vCPUs (AMD EPYC)."]}}